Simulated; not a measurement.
{"formula": "SrCaV2O6", "space_group": "Pmc2_1", "property": "band gap", "method": {"name": "HSE06, without phonons or spin–orbit coupling", "program": "dft", "known_error": "In our tests on seven magnetic oxides of Ti or V, HSE06's gap was 0.9 to 2.2 eV wider than the measured one."}, "notes": ["HSE06 can hold up moments and open a false gap in a compound that is really a metal, as many with one d electron or a mixed valence are.", "Coordinates of k are in the reciprocal axes of the conventional cell.", "The remaining notes are on the crystal's structure and ground state.", "r²SCAN+U can choose the wrong magnetic order, or give one to a crystal that really has none.", "A U can give moments to a compound with one d electron that really has none, as it does the metal SrVO₃, and VO₂, whose ions really pair."], "structure": {"cell": {"a": 7.793, "b": 5.37, "c": 5.335}, "sites": [["Sr", "2a", 0, 0.2481, 0], ["Ca", "2b", 0.5, 0.2476, 0.034], ["V", "4c", 0.2547, 0.2485, 0.5128], ["O", "2a", 0, 0.2844, 0.5135], ["O", "2b", 0.5, 0.1979, 0.5042], ["O", "4c", 0.2359, 0.0359, 0.2421], ["O", "4c", 0.2786, 0.4639, 0.7803]], "relaxed_in": "r²SCAN+U (U = 1 eV on V)", "starting_structure": "a calculated one from the Alexandria database"}, "values": {"band_gap_eV": 1.59, "gap_type": "indirect, but nearly direct", "valence_top_at": "zone-boundary point k = (0.5, 0, 0)", "conduction_bottom_at": "Γ", "least_direct_gap_eV": 1.6, "least_direct_gap_at": "zone-boundary point k = (0.5, 0, 0)", "sizes_of_the_largest_moments_within_atomic_spheres_μB": {"V": 0.76}}, "ground_state": {"method": "r²SCAN+U", "program": "dft", "energy_above_hull_meV_per_atom": 30, "band_gap_eV": 0.23, "magnetic_order": "antiferromagnetic"}, "run_times": {"this_property": ["HSE06 single point with band energies, 2 runs (20 atoms, 32 k-points, spin-polarised): 89 s (bands at 1 k-point) and 1.7 min (bands at 4 k-points) on 16 vCPUs (AMD EPYC)."]}}